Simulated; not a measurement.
{"formula": "Ag2InGaS4", "space_group": "I-4", "property": "point defect", "of": {"defect": "Si on Ga's site"}, "method": {"name": "HSE06 supercell at one k-point, with the atoms held where r²SCAN left them after a search in PBEsol, and corrected for its size", "program": "VASP 6.6.1, with our DFT code for the band gap and the permittivities, and pydefect 0.10.1 for the correction", "known_error": "Twenty donors' levels were 0.13 eV from measured ones on average, but the eight deeper than 0.1 eV were 0.3 off and the worst 1.2."}, "notes": ["Charges from +1 to −1 were calculated, in a supercell of 48 atoms whose images lie 10.7 Å apart. There, at one mean-value k-point, away from Γ, VASP relaxed nine defect structures with PBEsol, and then, with r²SCAN, the best at each charge that the defect held. A relaxation stops, often at its first step in the second functional, once it is predicted to gain under 4 meV more in the first or 8 meV in the second, and that gain is counted. One that runs out of steps may have up to 50 meV left. The size correction (after Kumagai and Oba) uses a static permittivity of 9.3 to 9.5 by axis.", "Only the nearest neighbours are listed, so longer bonds may be left out.", "A shallow level's depth isn't the hybrid's own, since the model takes its mass and permittivity from the study in r²SCAN.", "The remaining notes are on the crystal's structure and ground state.", "r²SCAN puts Cu's and Ag's filled d levels too high, so such a compound's gap is typically 0.6 to 1.1 eV too narrow, and can close."], "caution": "Some of these results are doubtful; see the notes after them.", "structure": {"cell": {"a": 5.823, "c": 10.873}, "sites": [["Ag", "2a", 0, 0, 0], ["Ag", "2c", 0, 0.5, 0.25], ["In", "2b", 0, 0, 0.5], ["Ga", "2d", 0, 0.5, 0.75], ["S", "8g", 0.2244, 0.2653, 0.6316]], "relaxed_in": "r²SCAN", "starting_structure": "a calculated one from the Materials Project"}, "values": {"host_band_gap_eV": 1.83, "stable_charges": [1, 0], "transition_levels": [{"charges": "+1/0", "above_valence_band_eV": 1.8, "below_conduction_band_eV": 0.03, "kind": "shallow donor"}]}, "ground_state": {"method": "r²SCAN", "program": "our DFT code", "energy_above_hull_meV_per_atom": 0, "magnetic_order": "none"}, "notes_on_the_results": {"notes": ["VASP then ran HSE06 on two of the defect's structures and on the perfect cell, with the atoms held. Those are the states that were stable in r²SCAN or might become so, and the hybrid hasn't tested any other charge. The valence-band top is the perfect cell's highest level, moved by r²SCAN's step from its k-point to the true top, and the gap of 1.8 eV is HSE06's by our DFT code.", "As the Fermi level rises through the gap, the defect's charge goes from +1 to 0. (+1/0) is shallow: no deeper state of its electron was found, and a hydrogen-like model with a calculated band mass of 0.17 free-electron masses binds it by roughly 0.027 eV. No negative state was found to be stable in the gap.", "Counting from the valence-band top, the study from r²SCAN's energies, in the same gap, has (+1/0) shallow, about 0.027 eV from the conduction-band bottom by a hydrogen-like model.", "At a charge of +1, it has 4 S at 2.14 Å, where Ga had 4 S at 2.29 Å.", "In HSE06 some of the charge is in a band at a charge of 0, so that state is left out.", "At a charge of −1 the extra electrons spread widely from each of the search's usual starting structures that settled in PBEsol, whose conduction band lies too low. So three distorted starting structures were relaxed again at a k-point where that band lies 0.54 eV higher. The lowest structure that kept those electrons localised was relaxed in r²SCAN at the usual k-point, and kept them there too.", "These further numbers aren't settled. A state at a charge of 0 isn't counted, since some of the charge is in a band. If it is counted, then by HSE06's own states, at +1 and 0, (+1/0) lies 0.54 eV inside the conduction band. The energy of so spread an electron depends on the cell. At its one k-point, the perfect crystal's lowest empty level lies 0.92 eV above the conduction-band bottom, and the electron gains up to 0.12 eV by exchange with itself."]}, "run_times": {"this_property": ["Our DFT code, r²SCAN single point (8 atoms, 4×4×4 k-mesh): 6 s on 4 vCPUs (AMD EPYC).", "Our DFT code, HSE06 single point (8 atoms, 75 k-points): 30 s on 16 vCPUs (AMD EPYC).", "Our DFT code, r²SCAN single point with band energies (8 atoms, 5×5×5 k-mesh, bands at 4 k-points): 7 s on 4 vCPUs (AMD EPYC).", "Our DFT code, r²SCAN DFPT Γ-point phonons, permittivity and Born charges with their ground state (8 atoms, 128 k-points, 9×9×9 k-mesh for the density and further k-points of its own for the field's response): 80 s on 16 vCPUs (AMD EPYC).", "pydefect, finite-size charge corrections, 11 runs: 2 to 3 s each on 4 vCPUs, summing to 26 s.", "Its runs, timed or not, include those on the perfect crystal, and the semilocal search for the defect's structures."]}}